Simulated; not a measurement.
{"formula": "Ba3BiSc2O9", "space_group": "P-3m1", "property": "orbital make-up of the electronic states", "method": {"name": "r²SCAN, with Löwdin's projections of the states", "program": "our DFT code", "known_error": "In our tests on 61 crystals, our DFT code and VASP agreed within 0.05 eV on a centre and 1 point on a share nine times in ten, but another choice of orbitals often changes a share by 10 to 60% of itself, and typically moves a centre by 0.1 eV, or by 0.3 for an early metal's d and 0.7 for a metal's p."}, "notes": ["Our DFT code projects the states on free atoms' orbitals, made orthogonal by Löwdin's method, and our own script averages over energy, so counts and shares are approximate.", "A shell's centre is the mean energy of the middle 80% of its filled states, over all its element's atoms, and its marks are the means around their 10% and 90% points. Its count includes its share of the bonds, so a formally empty shell has one too.", "What a shell has below the lowest energy that is counted, as in the 2s bands of N, O and F, is left out, so its count can be short.", "Energies are from the Fermi level, and states are counted down to −12 eV, or −17 for Ba 5p and Bi 6s. A shell may have gaps between its marks, so its centre is a mean and needn't be a level. Weight in a distant band can pull a mark far out, and the centre too.", "Densities of states are of both spins, and are converged to about 5%, except beside narrow peaks and in dips. Those at the Fermi level are averaged over about 0.1 eV, so beside a steep edge they take in its tail.", "The rest of the states lies in shells that aren't named, such as most elements' outer s, or in no orbital, as between the atoms. Most metals' empty p shells aren't projected on, so their neighbours' counts and shares take in part of that weight.", "The empty d shell of Ba is projected on for the shares, and not for the counts.", "The d shells of Ba and Sc are wide enough to take in part of the neighbours' states, so their weight in the filled states and at the Fermi level can be too high.", "These states are calculated without spin–orbit coupling, which would split Ba 5p and Bi 6p.", "The remaining notes are on the crystal's structure and ground state.", "r²SCAN can give a metal moments that are too large, or that the real one lacks, and can choose the wrong order."], "caution": "The crystal's structure or ground state is in some doubt; see the notes after the results.", "values": {"filled_shells": {"Ba 5p": {"electrons_per_atom": 5.9, "centre_eV": -10.48, "lower_mark_eV": -10.7, "upper_mark_eV": -9.8}, "Bi 6s": {"electrons_per_atom": 0.9, "centre_eV": -8.51, "lower_mark_eV": -8.6, "upper_mark_eV": -8.4}, "Bi 6p": {"electrons_per_atom": 1.1, "centre_eV": -3.96, "lower_mark_eV": -4.5, "upper_mark_eV": -2.9}, "Sc 3d": {"electrons_per_atom": 1.3, "centre_eV": -2.17, "lower_mark_eV": -4.5, "upper_mark_eV": -1.2}, "O 2p": {"electrons_per_atom": 5.1, "centre_eV": -1.57, "lower_mark_eV": -3.6, "upper_mark_eV": -0.5}}, "states_at_the_fermi_level_per_eV_per_atom": 0.32, "mean_states_per_eV_per_atom_in_ranges_from_the_fermi_level": {"−1.5 to 0 eV": 1.05, "−0.3 to 0 eV": 0.5, "0 to 0.3 eV": 0.22, "0 to 1.5 eV": 0.044}, "shares_at_the_fermi_level_percent": {"O 2p": 95, "Ba 5d": 2, "Sc 3d": 1, "the rest": 2}, "states_at_the_fermi_level_per_eV_per_atom_of_its_element": {"Ba 5d": 0.035, "Bi 6s": 0.001, "Bi 6p": 0.009, "Sc 3d": 0.018, "O 2p": 0.5}}, "structure": {"cell": {"a": 5.917, "c": 7.278}, "sites": [["Ba", "1a", 0, 0, 0], ["Ba", "2d", "1/3", "2/3", 0.3289], ["Bi", "1b", 0, 0, 0.5], ["Sc", "2d", "1/3", "2/3", 0.8353], ["O", "3e", 0.5, 0, 0], ["O", "6i", 0.1661, 0.8339, 0.6662]], "relaxed_in": "r²SCAN", "starting_structure": "a calculated one from the Alexandria database"}, "ground_state": {"method": "r²SCAN", "program": "our DFT code", "energy_above_hull_meV_per_atom": 35, "magnetic_order": "ferromagnetic", "kind_of_order_is_decided_in_this_method": false}, "notes_on_the_results": {"notes": ["Within 1.5 eV of the Fermi level the density of states, per eV and atom and averaged over about 0.1 eV, is highest (1.44) at the lower end of that range. Within 1.5 eV of the Fermi level it is lowest (0.000) at the upper end of that range.", "The remaining notes are on the crystal's structure and ground state.", "The magnetic order is undecided, since the lowest states are too close to rank with confidence.", "The ground state's Fermi level lies about 0.3 eV below a gap of about 2.7 eV, with 1 hole between them for every 15 atoms. The crystal's carriers and moments are those of holes in its anions' p bands. A functional without exact exchange spreads such holes too far, and so can a hybrid on the same symmetric structure. A real crystal would probably trap them, on single anions or in bonds between two, and not be a magnetic metal."]}, "run_times": {"this_property": ["Our DFT code, r²SCAN single point with density of states, 2 runs (15 atoms, 245 k-points, 1,521-point k-mesh for the density of states, spin-polarised): 43 to 45 s each on 16 vCPUs (AMD EPYC).", "Of these, the runs added for the analysis of the shells (methods run: r²SCAN) used 12 vCPU-minutes.", "Of these, the runs added for the analysis of the Fermi level (methods run: r²SCAN) used 11 vCPU-minutes.", "A calculation may also rest on runs that weren't added for it."]}}